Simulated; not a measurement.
{"formula": "Ag2Al2GeO6", "space_group": "C2/m", "property": "spin–orbit splittings at the band edges", "method": {"name": "r²SCAN with spin–orbit coupling", "program": "dft", "known_error": "In our tests on 11 semiconductors with no atom heavier than tellurium, r²SCAN's split-off energies were typically 5% under the measured ones (in Carrier and Wei, arXiv:cond-mat/0403409), while its gaps are usually too narrow, and its spin splittings have had only one test against measurement (Sakano et al., arXiv:1205.3005)."}, "notes": ["The bands, and so the gap, were made self-consistent with spin–orbit coupling, with no atom moved.", "The crystal has an inversion, which with time reversal keeps every level twofold, so no band's spins are split.", "Coordinates of k are in the reciprocal axes of the conventional cell.", "The remaining notes are on the crystal's structure and ground state.", "r²SCAN puts Cu's and Ag's filled d levels too high, so such a compound's gap is typically 0.8 to 1.5 eV too narrow, and can close."], "caution": "The crystal's structure or ground state is in some doubt; see the notes after the results.", "values": {"r²SCAN_gap_without_the_coupling_eV": 1.97, "r²SCAN_gap_with_the_coupling_eV": 1.96, "valence_top_at": "near k = (0.14, 0, 0.17)", "conduction_bottom_at": "Γ", "valence_spin_splitting_meV": 0, "valence_spin_splitting_coefficient_α_eV_Å": 0, "conduction_spin_splitting_meV": 0, "conduction_spin_splitting_coefficient_α_eV_Å": 0}, "structure": {"cell": {"a": 4.938, "b": 8.585, "c": 7.093, "beta": 119.51}, "sites": [["Ag", "4g", 0, 0.3329, 0], ["Al", "4h", 0, 0.3378, 0.5], ["Ge", "2c", 0, 0, 0.5], ["O", "4i", 0.2179, 0, 0.3482], ["O", "8j", 0.2762, 0.1683, 0.6581]], "relaxed_in": "r²SCAN", "starting_structure": "a calculated one from the Alexandria database"}, "ground_state": {"method": "r²SCAN", "program": "dft", "energy_above_hull_meV_per_atom": 50, "magnetic_order": "none"}, "notes_on_the_results": {"notes": ["Without the coupling, neither edge is a threefold level that lies clear of the other bands, so no split-off energy is given.", "The remaining notes are on the crystal's structure and ground state.", "The crystal's relaxation moved far from the starting structure."]}, "run_times": {"this_property": ["r²SCAN+SOC single point with band energies (11 atoms, 80 k-points, with a search for the band edges over many further k-points): 11 s on 16 vCPUs (AMD EPYC)."]}}